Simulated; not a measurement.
{"material": "amorphous Lu₀.₉Si₀.₁O₁.₅₅ on 4H-SiC", "family": "amorphous insulators on GaN and silicon carbide", "design": {"channel": "4H-SiC", "host": "Lu", "guest": "Si", "share": 0.1, "nitrogen": 0}, "what": "one periodic stack of amorphous Lu₀.₉Si₀.₁O₁.₅₅ and 4H-SiC(0001), with two interfaces", "formula": "Lu34C120H24O71Si124", "method": "Quenched from the melt with the learned potential PET-MAD, and partly relaxed in r²SCAN with the channel's inner planes held. The barriers use this stack's line-up, HSE06 edges for the channel, and dielectric-dependent PBE0 edges for the vibrating glass. The channel is two mirrored halves, whose backs are capped with hydrogen and face each other across a gap.", "check_against_measurements": {"summary": "Barriers for holes were compared with 18 photoemission values from three groups, mostly of simple oxides on GaN. A change of insulator within one group's values was 0.63 eV off, against 1.03 eV for predicting no change, but among the metal oxides alone it was hardly better than predicting no change. Barriers for electrons failed the same check (1.6 eV off, no better than no change), and oxynitrides, the interface's own dipole and the other properties are unchecked.", "properties": {"barrier for holes": {"bar": "missed, with an error in a change of 0.63 eV, where 0.5 was allowed and predicting no change gives 1.03", "least_change_taken_as_resolved": "0.65 eV"}}, "failed": {"barrier for electrons": "an error in a change of 1.63 eV, against a bar of 0.50 and 1.60 for predicting no change"}}, "known_limit": "Against 12 measured cases on GaN and SiC, ten of this method's conduction edges were within about 0.8 eV, as often high as low. MgO's was about 3 eV too low, and that of an oxide of Al and Ti 1.5 eV too high. So a change in the barrier for electrons between insulators was no better than predicting none.", "caveats": ["By our own rule, a cell is partly crystallised if its cations' strongest Bragg peak is over half a perfect crystal's. Glassy ones have 0.15 to 0.4 of it, and some lie between.", "The hybrid's gaps of these glasses can miss those of real films by about 2 eV either way. Silica's is 9.9 eV against a measured 8.9 (Afanas'ev and Stesmans, 2000), and MgO's barriers on GaN are 2.3 eV for holes and 0.1 for electrons, against a measured 1.2 and 2.8 (Supardan and colleagues, 2019)."], "quench_ps": 13.8, "partly_crystallised": false, "strongest_bragg_peak_of_the_cations": 0.449, "barriers_ev": {"electrons": -0.184, "holes": 2.925}, "r2scan_gap_at_one_k_point_ev": 2.386, "largest_force_left_ev_angstrom": 0.056, "structure_from_learned_potential": {"lattice_angstrom": [[9.228, 5.328, 0.0], [-9.228, 5.328, 0.0], [0.0, 0.0, 44.962]], "sites_fractional": [["Si", 0.997, 0.4944, 0.6099], ["Si", 0.1659, 0.8282, 0.6094], ["Si", 0.0087, 0.0024, 0.6091], ["Si", 0.1615, 0.329, 0.6088], ["Si", 0.3293, 0.6618, 0.61], ["Si", 0.3374, 0.175, 0.6087], ["Si", 0.5032, 0.5038, 0.6108], ["Si", 0.6708, 0.8353, 0.6104], ["Si", 0.4949, 0.997, 0.6106], ["Si", 0.6674, 0.3356, 0.6093], ["Si", 0.8366, 0.6697, 0.6099], ["Si", 0.8255, 0.1641, 0.6097], ["C", 0.1647, 0.6621, 0.5955], ["C", 0.3311, 0.0007, 0.5962], ["C", 0.169, 0.1686, 0.5944], ["C", 0.333, 0.4974, 0.5964], ["C", 0.4996, 0.8315, 0.5969], ["C", 0.504, 0.3394, 0.5954], ["C", 0.6683, 0.6683, 0.5962], ["C", 0.8366, 0.0013, 0.5966], ["C", 0.6612, 0.165, 0.5955], ["C", 0.8343, 0.5014, 0.5959], ["C", 0.0019, 0.8329, 0.5952], ["C", 0.9953, 0.329, 0.5953], ["Si", 0.1662, 0.6657, 0.5536], ["Si", 0.3329, 0.0001, 0.5539], ["Si", 0.1669, 0.1669, 0.553], ["Si", 0.3335, 0.4996, 0.5539], ["Si", 0.4999, 0.833, 0.5542], ["Si", 0.5008, 0.3348, 0.5535], ["Si", 0.6667, 0.6668, 0.5538], ["Si", 0.8339, 0.0002, 0.554], ["Si", 0.6654, 0.1663, 0.5536], ["Si", 0.8336, 0.5004, 0.5537], ["Si", 0.0003, 0.8331, 0.5534], ["Si", 0.9989, 0.3325, 0.5535], ["C", 0.1667, 0.5, 0.5396], ["C", 0.3333, 0.8333, 0.5396], ["C", 0.1667, 1.0, 0.5396], ["C", 0.3333, 0.3333, 0.5396], ["C", 0.5, 0.6667, 0.5396], ["C", 0.5, 0.1667, 0.5396], ["C", 0.6667, 0.5, 0.5396], ["C", 0.8333, 0.8333, 0.5396], ["C", 0.6667, 1.0, 0.5396], ["C", 0.8333, 0.3333, 0.5396], ["C", 0.0, 0.6667, 0.5396], ["C", 0.0, 0.1667, 0.5396], ["Si", 0.1667, 0.5, 0.4975], ["Si", 0.3333, 0.8333, 0.4975], ["Si", 0.1667, 1.0, 0.4975], ["Si", 0.3333, 0.3333, 0.4975], ["Si", 0.5, 0.6667, 0.4975], ["Si", 0.5, 0.1667, 0.4975], ["Si", 0.6667, 0.5, 0.4975], ["Si", 0.8333, 0.8333, 0.4975], ["Si", 0.6667, 1.0, 0.4975], ["Si", 0.8333, 0.3333, 0.4975], ["Si", 0.0, 0.6667, 0.4975], ["Si", 0.0, 0.1667, 0.4975], ["C", 0.1667, 0.6667, 0.4835], ["C", 0.3333, 0.0, 0.4835], ["C", 0.1667, 0.1667, 0.4835], ["C", 0.3333, 0.5, 0.4835], ["C", 0.5, 0.8333, 0.4835], ["C", 0.5, 0.3333, 0.4835], ["C", 0.6667, 0.6667, 0.4835], ["C", 0.8333, 0.0, 0.4835], ["C", 0.6667, 0.1667, 0.4835], ["C", 0.8333, 0.5, 0.4835], ["C", 0.0, 0.8333, 0.4835], ["C", 0.0, 0.3333, 0.4835], ["Si", 0.1667, 0.6667, 0.4415], ["Si", 0.3333, 0.0, 0.4415], ["Si", 0.1667, 0.1667, 0.4415], ["Si", 0.3333, 0.5, 0.4415], ["Si", 0.5, 0.8333, 0.4415], ["Si", 0.5, 0.3333, 0.4415], ["Si", 0.6667, 0.6667, 0.4415], ["Si", 0.8333, 0.0, 0.4415], ["Si", 0.6667, 0.1667, 0.4415], ["Si", 0.8333, 0.5, 0.4415], ["Si", 0.0, 0.8333, 0.4415], ["Si", 0.0, 0.3333, 0.4415], ["C", 1.0, 0.5, 0.4276], ["C", 0.1667, 0.8333, 0.4276], ["C", 0.0, 0.0, 0.4276], ["C", 0.1667, 0.3333, 0.4276], ["C", 0.3333, 0.6667, 0.4276], ["C", 0.3333, 0.1667, 0.4276], ["C", 0.5, 0.5, 0.4276], ["C", 0.6667, 0.8333, 0.4276], ["C", 0.5, 1.0, 0.4276], ["C", 0.6667, 0.3333, 0.4276], ["C", 0.8333, 0.6667, 0.4276], ["C", 0.8333, 0.1667, 0.4276], ["Si", 1.0, 0.5, 0.3855], ["Si", 0.1667, 0.8333, 0.3855], ["Si", 0.0, 0.0, 0.3855], ["Si", 0.1667, 0.3333, 0.3855], ["Si", 0.3333, 0.6667, 0.3855], ["Si", 0.3333, 0.1667, 0.3855], ["Si", 0.5, 0.5, 0.3855], ["Si", 0.6667, 0.8333, 0.3855], ["Si", 0.5, 1.0, 0.3855], ["Si", 0.6667, 0.3333, 0.3855], ["Si", 0.8333, 0.6667, 0.3855], ["Si", 0.8333, 0.1667, 0.3855], ["C", 0.1667, 0.6667, 0.3715], ["C", 0.3333, 0.0, 0.3715], ["C", 0.1667, 0.1667, 0.3715], ["C", 0.3333, 0.5, 0.3715], ["C", 0.5, 0.8333, 0.3715], ["C", 0.5, 0.3333, 0.3715], ["C", 0.6667, 0.6667, 0.3715], ["C", 0.8333, 0.0, 0.3715], ["C", 0.6667, 0.1667, 0.3715], ["C", 0.8333, 0.5, 0.3715], ["C", 0.0, 0.8333, 0.3715], ["C", 0.0, 0.3333, 0.3715], ["H", 0.1667, 0.6667, 0.3477], ["H", 0.3333, 0.0, 0.3477], ["H", 0.1667, 0.1667, 0.3477], ["H", 0.3333, 0.5, 0.3477], ["H", 0.5, 0.8333, 0.3477], ["H", 0.5, 0.3333, 0.3477], ["H", 0.6667, 0.6667, 0.3477], ["H", 0.8333, 0.0, 0.3477], ["H", 0.6667, 0.1667, 0.3477], ["H", 0.8333, 0.5, 0.3477], ["H", 0.0, 0.8333, 0.3477], ["H", 0.0, 0.3333, 0.3477], ["Si", 0.0033, 0.5066, 0.0007], ["Si", 0.1689, 0.8397, 0.9999], ["Si", 0.9948, 0.9982, 0.9991], ["Si", 0.155, 0.3299, 0.9994], ["Si", 0.3334, 0.6625, 0.9989], ["Si", 0.3343, 0.1727, 0.9998], ["Si", 0.5042, 0.4978, 0.9995], ["Si", 0.6624, 0.8312, 0.9998], ["Si", 0.4972, 0.9994, 0.9993], ["Si", 0.6715, 0.3299, 0.9996], ["Si", 0.8333, 0.6675, 0.9993], ["Si", 0.8259, 0.1588, 0.0002], ["C", 0.1707, 0.6712, 0.0136], ["C", 0.3334, 0.0044, 0.0138], ["C", 0.162, 0.1661, 0.0133], ["C", 0.3315, 0.4945, 0.0126], ["C", 0.4969, 0.8311, 0.0137], ["C", 0.5045, 0.3337, 0.0139], ["C", 0.6667, 0.6665, 0.0136], ["C", 0.83, 0.9959, 0.0142], ["C", 0.6636, 0.1629, 0.0145], ["C", 0.8342, 0.5022, 0.0138], ["C", 0.9986, 0.8335, 0.0135], ["C", 0.9933, 0.333, 0.014], ["Si", 0.1679, 0.6679, 0.0558], ["Si", 0.3335, 0.0009, 0.0558], ["Si", 0.1656, 0.1665, 0.0556], ["Si", 0.3331, 0.4988, 0.0553], ["Si", 0.4993, 0.8329, 0.0557], ["Si", 0.5009, 0.3333, 0.0558], ["Si", 0.6668, 0.6666, 0.0558], ["Si", 0.8328, 0.9992, 0.056], ["Si", 0.6659, 0.166, 0.056], ["Si", 0.8333, 0.5005, 0.0558], ["Si", 0.9996, 0.8333, 0.0557], ["Si", 0.9987, 0.3332, 0.0559], ["C", 0.1667, 0.5, 0.0699], ["C", 0.3333, 0.8333, 0.0699], ["C", 0.1667, 1.0, 0.0699], ["C", 0.3333, 0.3333, 0.0699], ["C", 0.5, 0.6667, 0.0699], ["C", 0.5, 0.1667, 0.0699], ["C", 0.6667, 0.5, 0.0699], ["C", 0.8333, 0.8333, 0.0699], ["C", 0.6667, 1.0, 0.0699], ["C", 0.8333, 0.3333, 0.0699], ["C", 0.0, 0.6667, 0.0699], ["C", 0.0, 0.1667, 0.0699], ["Si", 0.1667, 0.5, 0.112], ["Si", 0.3333, 0.8333, 0.112], ["Si", 0.1667, 1.0, 0.112], ["Si", 0.3333, 0.3333, 0.112], ["Si", 0.5, 0.6667, 0.112], ["Si", 0.5, 0.1667, 0.112], ["Si", 0.6667, 0.5, 0.112], ["Si", 0.8333, 0.8333, 0.112], ["Si", 0.6667, 1.0, 0.112], ["Si", 0.8333, 0.3333, 0.112], ["Si", 0.0, 0.6667, 0.112], ["Si", 0.0, 0.1667, 0.112], ["C", 0.1667, 0.6667, 0.126], ["C", 0.3333, 0.0, 0.126], ["C", 0.1667, 0.1667, 0.126], ["C", 0.3333, 0.5, 0.126], ["C", 0.5, 0.8333, 0.126], ["C", 0.5, 0.3333, 0.126], ["C", 0.6667, 0.6667, 0.126], ["C", 0.8333, 0.0, 0.126], ["C", 0.6667, 0.1667, 0.126], ["C", 0.8333, 0.5, 0.126], ["C", 0.0, 0.8333, 0.126], ["C", 0.0, 0.3333, 0.126], ["Si", 0.1667, 0.6667, 0.168], ["Si", 0.3333, 0.0, 0.168], ["Si", 0.1667, 0.1667, 0.168], ["Si", 0.3333, 0.5, 0.168], ["Si", 0.5, 0.8333, 0.168], ["Si", 0.5, 0.3333, 0.168], ["Si", 0.6667, 0.6667, 0.168], ["Si", 0.8333, 0.0, 0.168], ["Si", 0.6667, 0.1667, 0.168], ["Si", 0.8333, 0.5, 0.168], ["Si", 0.0, 0.8333, 0.168], ["Si", 0.0, 0.3333, 0.168], ["C", 1.0, 0.5, 0.1819], ["C", 0.1667, 0.8333, 0.1819], ["C", 0.0, 0.0, 0.1819], ["C", 0.1667, 0.3333, 0.1819], ["C", 0.3333, 0.6667, 0.1819], ["C", 0.3333, 0.1667, 0.1819], ["C", 0.5, 0.5, 0.1819], ["C", 0.6667, 0.8333, 0.1819], ["C", 0.5, 1.0, 0.1819], ["C", 0.6667, 0.3333, 0.1819], ["C", 0.8333, 0.6667, 0.1819], ["C", 0.8333, 0.1667, 0.1819], ["Si", 1.0, 0.5, 0.224], ["Si", 0.1667, 0.8333, 0.224], ["Si", 0.0, 0.0, 0.224], ["Si", 0.1667, 0.3333, 0.224], ["Si", 0.3333, 0.6667, 0.224], ["Si", 0.3333, 0.1667, 0.224], ["Si", 0.5, 0.5, 0.224], ["Si", 0.6667, 0.8333, 0.224], ["Si", 0.5, 1.0, 0.224], ["Si", 0.6667, 0.3333, 0.224], ["Si", 0.8333, 0.6667, 0.224], ["Si", 0.8333, 0.1667, 0.224], ["C", 0.1667, 0.6667, 0.238], ["C", 0.3333, 0.0, 0.238], ["C", 0.1667, 0.1667, 0.238], ["C", 0.3333, 0.5, 0.238], ["C", 0.5, 0.8333, 0.238], ["C", 0.5, 0.3333, 0.238], ["C", 0.6667, 0.6667, 0.238], ["C", 0.8333, 0.0, 0.238], ["C", 0.6667, 0.1667, 0.238], ["C", 0.8333, 0.5, 0.238], ["C", 0.0, 0.8333, 0.238], ["C", 0.0, 0.3333, 0.238], ["H", 0.1667, 0.6667, 0.2618], ["H", 0.3333, 0.0, 0.2618], ["H", 0.1667, 0.1667, 0.2618], ["H", 0.3333, 0.5, 0.2618], ["H", 0.5, 0.8333, 0.2618], ["H", 0.5, 0.3333, 0.2618], ["H", 0.6667, 0.6667, 0.2618], ["H", 0.8333, 0.0, 0.2618], ["H", 0.6667, 0.1667, 0.2618], ["H", 0.8333, 0.5, 0.2618], ["H", 0.0, 0.8333, 0.2618], ["H", 0.0, 0.3333, 0.2618], ["O", 0.3321, 0.1916, 0.964], ["O", 0.138, 0.4556, 0.6986], ["O", 0.01, 0.88, 0.8153], ["Lu", 0.848, 0.6312, 0.8103], ["Lu", 0.2276, 0.0127, 0.672], ["Lu", 0.7024, 0.5161, 0.6777], ["O", 0.2593, 0.7785, 0.8005], ["O", 0.0508, 0.8556, 0.698], ["Lu", 0.7967, 0.8242, 0.9303], ["Lu", 0.1486, 0.3039, 0.8731], ["Lu", 0.3166, 0.3779, 0.6758], ["O", 0.3993, 0.0349, 0.7073], ["O", 0.0164, 0.5238, 0.9642], ["O", 0.0477, 0.4161, 0.8395], ["O", 0.51, 0.5143, 0.6486], ["O", 0.232, 0.9596, 0.8573], ["O", 0.879, 0.4902, 0.9129], ["O", 0.1478, 0.3164, 0.6452], ["O", 0.2468, 0.3276, 0.745], ["Lu", 0.9514, 0.7253, 0.7337], ["Lu", 0.6067, 0.6475, 0.749], ["O", 0.7435, 0.6997, 0.709], ["O", 0.2571, 0.1908, 0.6992], ["Lu", 0.8891, 0.3149, 0.798], ["Lu", 0.3779, 0.8905, 0.8673], ["Lu", 0.1043, 0.6356, 0.6781], ["O", 0.4844, 0.9909, 0.6469], ["O", 0.3374, 0.6494, 0.9624], ["O", 0.577, 0.3234, 0.7065], ["O", 0.8167, 0.1439, 0.9645], ["O", 0.2892, 0.7965, 0.9084], ["O", 0.6488, 0.8772, 0.8991], ["Lu", 0.0118, 0.8694, 0.8642], ["Lu", 0.5171, 0.6272, 0.8698], ["Lu", 0.3217, 0.4204, 0.9378], ["O", 0.801, 0.161, 0.6458], ["O", 0.1381, 0.6998, 0.7471], ["O", 0.7331, 0.9841, 0.8237], ["Lu", 0.8742, 0.8788, 0.6769], ["Lu", 0.1696, 0.0447, 0.9357], ["O", 0.4919, 0.9916, 0.9634], ["O", 0.6543, 0.8245, 0.9632], ["O", 0.1679, 0.8553, 0.9636], ["O", 0.991, 0.479, 0.6462], ["O", 0.8877, 0.5419, 0.7067], ["Lu", 0.9686, 0.2637, 0.6775], ["O", 0.9731, 0.1327, 0.7702], ["O", 0.6457, 0.5995, 0.8283], ["O", 0.3321, 0.447, 0.8407], ["Lu", 0.779, 0.0665, 0.735], ["O", 0.6953, 0.3316, 0.9636], ["O", 0.7395, 0.2984, 0.8338], ["O", 0.9135, 0.066, 0.7008], ["Si", 0.2521, 0.8315, 0.7672], ["Si", 0.5674, 0.177, 0.8387], ["O", 0.1183, 0.4045, 0.7809], ["Lu", 0.4772, 0.8324, 0.9362], ["O", 0.794, 0.243, 0.707], ["O", 0.0065, 0.8445, 0.9118], ["O", 0.8389, 0.6783, 0.6464], ["Si", 0.1417, 0.2647, 0.7733], ["Lu", 0.899, 0.4373, 0.868], ["Si", 0.4275, 0.9058, 0.717], ["O", 0.8741, 0.4882, 0.78], ["Lu", 0.4952, 0.7388, 0.6754], ["O", 0.4307, 0.7489, 0.8424], ["O", 0.3461, 0.2001, 0.6446], ["O", 0.6813, 0.8363, 0.6473], ["Lu", 0.618, 0.1662, 0.6755], ["Lu", 0.7463, 0.3694, 0.7396], ["O", 0.5733, 0.1026, 0.8705], ["O", 0.1302, 0.3315, 0.963], ["O", 0.6684, 0.3429, 0.646], ["O", 0.4799, 0.0339, 0.8171], ["Lu", 0.2494, 0.5665, 0.8176], ["O", 0.9814, 0.0599, 0.8645], ["O", 0.2277, 0.2188, 0.797], ["O", 0.6785, 0.8756, 0.7646], ["O", 0.4648, 0.2476, 0.8327], ["O", 0.4413, 0.5745, 0.7105], ["O", 0.3196, 0.7512, 0.7022], ["O", 0.9854, 0.9907, 0.9623], ["Lu", 0.78, 0.0547, 0.87], ["O", 0.3191, 0.649, 0.6466], ["O", 0.5527, 0.4157, 0.7629], ["O", 0.1658, 0.8143, 0.6458], ["O", 0.8305, 0.6683, 0.9617], ["Lu", 0.5281, 0.8699, 0.799], ["O", 0.7308, 0.1934, 0.7659], ["Lu", 0.9169, 0.325, 0.9393], ["Lu", 0.2567, 0.0384, 0.8132], ["Lu", 0.8624, 0.9345, 0.7949], ["O", 0.8241, 0.735, 0.7704], ["O", 0.035, 0.0048, 0.6451], ["Lu", 0.3821, 0.2173, 0.7354], ["O", 0.5185, 0.4938, 0.9628], ["O", 0.328, 0.521, 0.8976], ["O", 0.2451, 0.9809, 0.7657], ["O", 0.9436, 0.642, 0.8528], ["O", 0.2209, 0.2295, 0.9093], ["O", 0.4171, 0.8811, 0.7533], ["O", 0.4174, 0.6153, 0.7809], ["Lu", 0.6915, 0.4858, 0.9348], ["Lu", 0.0773, 0.6962, 0.9304], ["O", 0.9299, 0.268, 0.8928], ["Lu", 0.2556, 0.5431, 0.7374], ["Lu", 0.4643, 0.4215, 0.8078], ["O", 0.663, 0.6245, 0.9045], ["O", 0.5862, 0.9425, 0.7052]]}, "structure_after_r2scan": {"lattice_angstrom": [[9.228, 5.328, 0.0], [-9.228, 5.328, 0.0], [0.0, 0.0, 44.962]], "sites_fractional": [["Si", 0.9976, 0.4942, 0.6099], ["Si", 0.1652, 0.8269, 0.609], ["Si", 0.0105, 0.0022, 0.6088], ["Si", 0.1624, 0.329, 0.6087], ["Si", 0.3302, 0.6629, 0.6103], ["Si", 0.3371, 0.1754, 0.6084], ["Si", 0.504, 0.5042, 0.6106], ["Si", 0.6722, 0.836, 0.6106], ["Si", 0.494, 0.9988, 0.6106], ["Si", 0.6679, 0.3356, 0.6093], ["Si", 0.8368, 0.6694, 0.6097], ["Si", 0.8262, 0.1639, 0.6097], ["C", 0.1655, 0.6618, 0.5954], ["C", 0.3302, 0.0007, 0.5961], ["C", 0.1693, 0.1691, 0.5941], ["C", 0.3336, 0.4982, 0.5966], ["C", 0.5005, 0.833, 0.5974], ["C", 0.5044, 0.3393, 0.5954], ["C", 0.6686, 0.6686, 0.5962], ["C", 0.8376, 0.0015, 0.5967], ["C", 0.6618, 0.1653, 0.5957], ["C", 0.8348, 0.5012, 0.596], ["C", 0.0017, 0.8321, 0.595], ["C", 0.996, 0.3291, 0.5955], ["Si", 0.1662, 0.6654, 0.5536], ["Si", 0.3326, 0.0001, 0.5538], ["Si", 0.1669, 0.1669, 0.5529], ["Si", 0.3336, 0.4996, 0.554], ["Si", 0.5002, 0.8333, 0.5544], ["Si", 0.501, 0.3349, 0.5535], ["Si", 0.6667, 0.6667, 0.5539], ["Si", 0.8342, 0.0002, 0.554], ["Si", 0.6654, 0.1663, 0.5537], ["Si", 0.8337, 0.5003, 0.5538], ["Si", 0.0002, 0.8328, 0.5534], ["Si", 0.999, 0.3323, 0.5536], ["C", 0.1667, 0.5, 0.5396], ["C", 0.3333, 0.8333, 0.5396], ["C", 0.1667, 1.0, 0.5396], ["C", 0.3333, 0.3333, 0.5396], ["C", 0.5, 0.6667, 0.5396], ["C", 0.5, 0.1667, 0.5396], ["C", 0.6667, 0.5, 0.5396], ["C", 0.8333, 0.8333, 0.5396], ["C", 0.6667, 1.0, 0.5396], ["C", 0.8333, 0.3333, 0.5396], ["C", 0.0, 0.6667, 0.5396], ["C", 0.0, 0.1667, 0.5396], ["Si", 0.1667, 0.5, 0.4975], ["Si", 0.3333, 0.8333, 0.4975], ["Si", 0.1667, 1.0, 0.4975], ["Si", 0.3333, 0.3333, 0.4975], ["Si", 0.5, 0.6667, 0.4975], ["Si", 0.5, 0.1667, 0.4975], ["Si", 0.6667, 0.5, 0.4975], ["Si", 0.8333, 0.8333, 0.4975], ["Si", 0.6667, 1.0, 0.4975], ["Si", 0.8333, 0.3333, 0.4975], ["Si", 0.0, 0.6667, 0.4975], ["Si", 0.0, 0.1667, 0.4975], ["C", 0.1667, 0.6667, 0.4835], ["C", 0.3333, 0.0, 0.4835], ["C", 0.1667, 0.1667, 0.4835], ["C", 0.3333, 0.5, 0.4835], ["C", 0.5, 0.8333, 0.4835], ["C", 0.5, 0.3333, 0.4835], ["C", 0.6667, 0.6667, 0.4835], ["C", 0.8333, 0.0, 0.4835], ["C", 0.6667, 0.1667, 0.4835], ["C", 0.8333, 0.5, 0.4835], ["C", 0.0, 0.8333, 0.4835], ["C", 0.0, 0.3333, 0.4835], ["Si", 0.1667, 0.6667, 0.4415], ["Si", 0.3333, 0.0, 0.4415], ["Si", 0.1667, 0.1667, 0.4415], ["Si", 0.3333, 0.5, 0.4415], ["Si", 0.5, 0.8333, 0.4415], ["Si", 0.5, 0.3333, 0.4415], ["Si", 0.6667, 0.6667, 0.4415], ["Si", 0.8333, 0.0, 0.4415], ["Si", 0.6667, 0.1667, 0.4415], ["Si", 0.8333, 0.5, 0.4415], ["Si", 0.0, 0.8333, 0.4415], ["Si", 0.0, 0.3333, 0.4415], ["C", 1.0, 0.5, 0.4276], ["C", 0.1667, 0.8333, 0.4276], ["C", 0.0, 0.0, 0.4276], ["C", 0.1667, 0.3333, 0.4276], ["C", 0.3333, 0.6667, 0.4276], ["C", 0.3333, 0.1667, 0.4276], ["C", 0.5, 0.5, 0.4276], ["C", 0.6667, 0.8333, 0.4276], ["C", 0.5, 1.0, 0.4276], ["C", 0.6667, 0.3333, 0.4276], ["C", 0.8333, 0.6667, 0.4276], ["C", 0.8333, 0.1667, 0.4276], ["Si", 1.0, 0.5, 0.3855], ["Si", 0.1667, 0.8333, 0.3855], ["Si", 0.0, 0.0, 0.3855], ["Si", 0.1667, 0.3333, 0.3855], ["Si", 0.3333, 0.6667, 0.3855], ["Si", 0.3333, 0.1667, 0.3855], ["Si", 0.5, 0.5, 0.3855], ["Si", 0.6667, 0.8333, 0.3855], ["Si", 0.5, 1.0, 0.3855], ["Si", 0.6667, 0.3333, 0.3855], ["Si", 0.8333, 0.6667, 0.3855], ["Si", 0.8333, 0.1667, 0.3855], ["C", 0.1667, 0.6667, 0.3715], ["C", 0.3333, 0.0, 0.3715], ["C", 0.1667, 0.1667, 0.3715], ["C", 0.3333, 0.5, 0.3715], ["C", 0.5, 0.8333, 0.3715], ["C", 0.5, 0.3333, 0.3715], ["C", 0.6667, 0.6667, 0.3715], ["C", 0.8333, 0.0, 0.3715], ["C", 0.6667, 0.1667, 0.3715], ["C", 0.8333, 0.5, 0.3715], ["C", 0.0, 0.8333, 0.3715], ["C", 0.0, 0.3333, 0.3715], ["H", 0.1667, 0.6667, 0.3477], ["H", 0.3333, 0.0, 0.3477], ["H", 0.1667, 0.1667, 0.3477], ["H", 0.3333, 0.5, 0.3477], ["H", 0.5, 0.8333, 0.3477], ["H", 0.5, 0.3333, 0.3477], ["H", 0.6667, 0.6667, 0.3477], ["H", 0.8333, 0.0, 0.3477], ["H", 0.6667, 0.1667, 0.3477], ["H", 0.8333, 0.5, 0.3477], ["H", 0.0, 0.8333, 0.3477], ["H", 0.0, 0.3333, 0.3477], ["Si", 0.0023, 0.5051, 0.0011], ["Si", 0.1691, 0.8382, 0.0005], ["Si", 0.9958, 0.9983, 0.9992], ["Si", 0.1586, 0.3316, 0.9996], ["Si", 0.3327, 0.6642, 0.999], ["Si", 0.3347, 0.173, 0.0001], ["Si", 0.5065, 0.4989, 0.9994], ["Si", 0.6642, 0.8316, 0.0001], ["Si", 0.4982, 0.0004, 0.9993], ["Si", 0.6685, 0.3286, 0.0001], ["Si", 0.8343, 0.6674, 0.0], ["Si", 0.8267, 0.1605, 0.0001], ["C", 0.1697, 0.6703, 0.0139], ["C", 0.3339, 0.0045, 0.0137], ["C", 0.1628, 0.1664, 0.0132], ["C", 0.3335, 0.4965, 0.0122], ["C", 0.4981, 0.8319, 0.0136], ["C", 0.5032, 0.3336, 0.0141], ["C", 0.6678, 0.6671, 0.0137], ["C", 0.8313, 0.9972, 0.0139], ["C", 0.6644, 0.1631, 0.0146], ["C", 0.8334, 0.501, 0.0138], ["C", 0.9997, 0.8339, 0.0136], ["C", 0.9954, 0.333, 0.0138], ["Si", 0.1676, 0.6677, 0.0559], ["Si", 0.3338, 0.0011, 0.0558], ["Si", 0.1655, 0.1663, 0.0556], ["Si", 0.3335, 0.4991, 0.0553], ["Si", 0.4996, 0.833, 0.0556], ["Si", 0.5006, 0.3332, 0.0559], ["Si", 0.6668, 0.6665, 0.0559], ["Si", 0.8329, 0.9993, 0.0559], ["Si", 0.666, 0.1657, 0.056], ["Si", 0.8332, 0.5002, 0.0559], ["Si", 0.9997, 0.8334, 0.0558], ["Si", 0.9989, 0.333, 0.0559], ["C", 0.1667, 0.5, 0.0699], ["C", 0.3333, 0.8333, 0.0699], ["C", 0.1667, 1.0, 0.0699], ["C", 0.3333, 0.3333, 0.0699], ["C", 0.5, 0.6667, 0.0699], ["C", 0.5, 0.1667, 0.0699], ["C", 0.6667, 0.5, 0.0699], ["C", 0.8333, 0.8333, 0.0699], ["C", 0.6667, 1.0, 0.0699], ["C", 0.8333, 0.3333, 0.0699], ["C", 0.0, 0.6667, 0.0699], ["C", 0.0, 0.1667, 0.0699], ["Si", 0.1667, 0.5, 0.112], ["Si", 0.3333, 0.8333, 0.112], ["Si", 0.1667, 1.0, 0.112], ["Si", 0.3333, 0.3333, 0.112], ["Si", 0.5, 0.6667, 0.112], ["Si", 0.5, 0.1667, 0.112], ["Si", 0.6667, 0.5, 0.112], ["Si", 0.8333, 0.8333, 0.112], ["Si", 0.6667, 1.0, 0.112], ["Si", 0.8333, 0.3333, 0.112], ["Si", 0.0, 0.6667, 0.112], ["Si", 0.0, 0.1667, 0.112], ["C", 0.1667, 0.6667, 0.126], ["C", 0.3333, 0.0, 0.126], ["C", 0.1667, 0.1667, 0.126], ["C", 0.3333, 0.5, 0.126], ["C", 0.5, 0.8333, 0.126], ["C", 0.5, 0.3333, 0.126], ["C", 0.6667, 0.6667, 0.126], ["C", 0.8333, 0.0, 0.126], ["C", 0.6667, 0.1667, 0.126], ["C", 0.8333, 0.5, 0.126], ["C", 0.0, 0.8333, 0.126], ["C", 0.0, 0.3333, 0.126], ["Si", 0.1667, 0.6667, 0.168], ["Si", 0.3333, 0.0, 0.168], ["Si", 0.1667, 0.1667, 0.168], ["Si", 0.3333, 0.5, 0.168], ["Si", 0.5, 0.8333, 0.168], ["Si", 0.5, 0.3333, 0.168], ["Si", 0.6667, 0.6667, 0.168], ["Si", 0.8333, 0.0, 0.168], ["Si", 0.6667, 0.1667, 0.168], ["Si", 0.8333, 0.5, 0.168], ["Si", 0.0, 0.8333, 0.168], ["Si", 0.0, 0.3333, 0.168], ["C", 1.0, 0.5, 0.1819], ["C", 0.1667, 0.8333, 0.1819], ["C", 0.0, 0.0, 0.1819], ["C", 0.1667, 0.3333, 0.1819], ["C", 0.3333, 0.6667, 0.1819], ["C", 0.3333, 0.1667, 0.1819], ["C", 0.5, 0.5, 0.1819], ["C", 0.6667, 0.8333, 0.1819], ["C", 0.5, 1.0, 0.1819], ["C", 0.6667, 0.3333, 0.1819], ["C", 0.8333, 0.6667, 0.1819], ["C", 0.8333, 0.1667, 0.1819], ["Si", 1.0, 0.5, 0.224], ["Si", 0.1667, 0.8333, 0.224], ["Si", 0.0, 0.0, 0.224], ["Si", 0.1667, 0.3333, 0.224], ["Si", 0.3333, 0.6667, 0.224], ["Si", 0.3333, 0.1667, 0.224], ["Si", 0.5, 0.5, 0.224], ["Si", 0.6667, 0.8333, 0.224], ["Si", 0.5, 1.0, 0.224], ["Si", 0.6667, 0.3333, 0.224], ["Si", 0.8333, 0.6667, 0.224], ["Si", 0.8333, 0.1667, 0.224], ["C", 0.1667, 0.6667, 0.238], ["C", 0.3333, 0.0, 0.238], ["C", 0.1667, 0.1667, 0.238], ["C", 0.3333, 0.5, 0.238], ["C", 0.5, 0.8333, 0.238], ["C", 0.5, 0.3333, 0.238], ["C", 0.6667, 0.6667, 0.238], ["C", 0.8333, 0.0, 0.238], ["C", 0.6667, 0.1667, 0.238], ["C", 0.8333, 0.5, 0.238], ["C", 0.0, 0.8333, 0.238], ["C", 0.0, 0.3333, 0.238], ["H", 0.1667, 0.6667, 0.2618], ["H", 0.3333, 0.0, 0.2618], ["H", 0.1667, 0.1667, 0.2618], ["H", 0.3333, 0.5, 0.2618], ["H", 0.5, 0.8333, 0.2618], ["H", 0.5, 0.3333, 0.2618], ["H", 0.6667, 0.6667, 0.2618], ["H", 0.8333, 0.0, 0.2618], ["H", 0.6667, 0.1667, 0.2618], ["H", 0.8333, 0.5, 0.2618], ["H", 0.0, 0.8333, 0.2618], ["H", 0.0, 0.3333, 0.2618], ["O", 0.3293, 0.1927, 0.9638], ["O", 0.1424, 0.4514, 0.6992], ["O", 0.0239, 0.8766, 0.815], ["Lu", 0.8637, 0.6301, 0.8095], ["Lu", 0.2426, 0.0094, 0.671], ["Lu", 0.7091, 0.5162, 0.6777], ["O", 0.2735, 0.7781, 0.8005], ["O", 0.0607, 0.8588, 0.6972], ["Lu", 0.8021, 0.8187, 0.9311], ["Lu", 0.1606, 0.2975, 0.8722], ["Lu", 0.3206, 0.3638, 0.6749], ["O", 0.4113, 0.0299, 0.7074], ["O", 0.0143, 0.5179, 0.9646], ["O", 0.0613, 0.4116, 0.8393], ["O", 0.512, 0.517, 0.6489], ["O", 0.2446, 0.9582, 0.8578], ["O", 0.8976, 0.4869, 0.9128], ["O", 0.1511, 0.3163, 0.6452], ["O", 0.2578, 0.3209, 0.746], ["Lu", 0.962, 0.7281, 0.7326], ["Lu", 0.6164, 0.6447, 0.749], ["O", 0.7489, 0.7017, 0.7081], ["O", 0.2653, 0.1816, 0.6997], ["Lu", 0.8992, 0.308, 0.7977], ["Lu", 0.3926, 0.891, 0.8674], ["Lu", 0.1164, 0.6347, 0.6773], ["O", 0.4775, 0.9996, 0.647], ["O", 0.3331, 0.6583, 0.9624], ["O", 0.5842, 0.3217, 0.7066], ["O", 0.8211, 0.1499, 0.964], ["O", 0.3026, 0.7966, 0.9079], ["O", 0.6565, 0.8708, 0.8985], ["Lu", 0.0238, 0.8616, 0.8645], ["Lu", 0.5236, 0.6232, 0.8712], ["Lu", 0.3288, 0.3939, 0.9377], ["O", 0.8026, 0.1609, 0.646], ["O", 0.147, 0.7066, 0.7473], ["O", 0.7443, 0.9887, 0.8235], ["Lu", 0.8828, 0.8806, 0.6761], ["Lu", 0.1725, 0.0308, 0.9364], ["O", 0.4927, 0.9929, 0.9633], ["O", 0.6599, 0.825, 0.9633], ["O", 0.1706, 0.8509, 0.9639], ["O", 0.9937, 0.4782, 0.6462], ["O", 0.8943, 0.5416, 0.7068], ["Lu", 0.973, 0.264, 0.6773], ["O", 0.983, 0.1328, 0.7715], ["O", 0.6632, 0.6029, 0.8283], ["O", 0.3473, 0.4489, 0.8409], ["Lu", 0.7882, 0.0627, 0.7348], ["O", 0.6812, 0.3254, 0.9642], ["O", 0.7522, 0.2983, 0.8335], ["O", 0.9241, 0.0684, 0.7004], ["Si", 0.2655, 0.8346, 0.7675], ["Si", 0.5806, 0.1773, 0.8384], ["O", 0.1306, 0.4049, 0.7807], ["Lu", 0.4863, 0.8342, 0.9375], ["O", 0.8, 0.2409, 0.7073], ["O", 0.0126, 0.8327, 0.912], ["O", 0.8402, 0.678, 0.6463], ["Si", 0.1528, 0.2631, 0.7743], ["Lu", 0.9117, 0.4331, 0.8676], ["Si", 0.4393, 0.9001, 0.7169], ["O", 0.8867, 0.4833, 0.7803], ["Lu", 0.5008, 0.7222, 0.6753], ["O", 0.4433, 0.7477, 0.8428], ["O", 0.3454, 0.2016, 0.6444], ["O", 0.6851, 0.8375, 0.6475], ["Lu", 0.6254, 0.1667, 0.6753], ["Lu", 0.7552, 0.369, 0.74], ["O", 0.5876, 0.1032, 0.8702], ["O", 0.1396, 0.3334, 0.9625], ["O", 0.6692, 0.3425, 0.6461], ["O", 0.4928, 0.0355, 0.8168], ["Lu", 0.2619, 0.5659, 0.8174], ["O", 0.9867, 0.0479, 0.8631], ["O", 0.2364, 0.2201, 0.7992], ["O", 0.6907, 0.873, 0.7652], ["O", 0.4791, 0.25, 0.8333], ["O", 0.4473, 0.5611, 0.7109], ["O", 0.3296, 0.7434, 0.703], ["O", 0.9885, 0.989, 0.9619], ["Lu", 0.7902, 0.0498, 0.8699], ["O", 0.3217, 0.6524, 0.647], ["O", 0.5679, 0.4169, 0.7632], ["O", 0.1659, 0.8101, 0.6453], ["O", 0.8346, 0.6695, 0.9624], ["Lu", 0.5395, 0.8687, 0.7991], ["O", 0.741, 0.1903, 0.7656], ["Lu", 0.9463, 0.3239, 0.9391], ["Lu", 0.2691, 0.0409, 0.814], ["Lu", 0.8735, 0.9329, 0.7959], ["O", 0.8361, 0.7341, 0.77], ["O", 0.0418, 0.0048, 0.6446], ["Lu", 0.3915, 0.2129, 0.7356], ["O", 0.5255, 0.4957, 0.9627], ["O", 0.3305, 0.5015, 0.898], ["O", 0.266, 0.9885, 0.7667], ["O", 0.959, 0.6376, 0.8519], ["O", 0.2225, 0.2099, 0.908], ["O", 0.4291, 0.8788, 0.7534], ["O", 0.4309, 0.6115, 0.7813], ["Lu", 0.7107, 0.487, 0.9355], ["Lu", 0.0947, 0.6911, 0.9311], ["O", 0.9453, 0.2618, 0.892], ["Lu", 0.265, 0.5372, 0.7372], ["Lu", 0.4808, 0.4261, 0.8081], ["O", 0.6686, 0.6173, 0.9048], ["O", 0.5967, 0.933, 0.7052]]}, "definitions": "The barrier for holes is the channel's valence edge less the insulator's, and that for electrons is the insulator's conduction edge less the channel's. By our own rule, the glass's valence edge passes over one filled level for every 20 anions, which in oxides usually puts it 0.2 to 0.7 eV under the highest, and with nitrogen can put it further. Its conduction edge passes over up to as many empty levels that are spread over fewer than ten atoms.", "run_times": ["r²SCAN and HSE06 on the channel's crystal (8 atoms): 8 s on 16 vCPUs (Intel Xeon).", "melt, quench and vibrations of the glass with PET-MAD, 6 runs (102 atoms): 2,100 to 2,197 s each on 4 vCPUs (AMD EPYC).", "r²SCAN relaxation of the glass in the DFT code, 6 runs (102 atoms): 210 to 1,377 s each on 16 vCPUs (AMD EPYC, Intel Xeon).", "levels of the glass in the DFT code, once with HSE06 and twice with dielectric-dependent PBE0, 6 runs (102 atoms): 785 to 1,165 s each on 16 vCPUs (AMD EPYC, Intel Xeon).", "melt and quench of the insulator on the channel with PET-MAD, 10 runs (277 atoms): 814 to 1,359 s each on 16 vCPUs (AMD EPYC, Intel Xeon).", "r²SCAN relaxation of the stack in the DFT code, 10 runs (373 atoms): 285 to 1,320 s each on 16 vCPUs (Intel Xeon)."]}